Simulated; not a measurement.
{"series": "on several surfaces: BCl₃ binds at X–H and loses Cl as HCl", "what_changes": "the surface", "about": "These values are gathered from the members' own records, and the series may have further members that aren't given here. A pair of members is compared in the methods that have both. The methods disagree on it if two put it in opposite orders, each by more than any stated margin, and it's otherwise too close to tell if one is within that margin. Signs are counted likewise. A percentage is null where the mean size is within the margin. Agreement between methods doesn't show that they're right.", "quantities": [{"quantity": "the barrier from the lowest earlier minimum on the surface to the saddle, in eV", "methods_and_checks": [{"for": ["AlN(10-10), with one NH₂ on each top Al and one H on each top N", "amorphous InGaZnO₄ with 6.9 OH per nm²", "chlorinated α-Al₂O₃(0001), with 5.1 terminal Cl and 5.1 bridging OH per nm²", "hydroxylated bixbyite In₂O₃(111), with 3.4 bridging OH per nm²", "hydroxylated monoclinic HfO₂(-111), with 2.3 terminal OH and 2.3 bridging OH per nm²", "hydroxylated monoclinic HfO₂(-111), with 2.3 terminal OH, 2.3 bridging OH and 2.3 H₂O per nm²", "hydroxylated monoclinic HfO₂(001), with 7.6 bridging OH per nm²", "hydroxylated monoclinic ZrO₂(-111), with 2.3 terminal OH, 2.3 bridging OH and 2.3 H₂O per nm²", "hydroxylated wurtzite ZnO(0001), with 5.6 bridging OH per nm²", "hydroxylated α-Al₂O₃(0001), with 5.1 terminal OH and 5.1 bridging OH per nm²", "hydroxylated β-Ga₂O₃(010), with 5.8 terminal OH and 5.8 bridging OH per nm²"], "about": "Plane-wave PAW DFT on slabs in VASP 6.6.1, with no zero-point terms. A learned potential proposed the structures, r²SCAN+rVV10 converged them, and any other method is a single point on those. This sort of step missed our check against measurements. Against 4 measured apparent activation energies, of silanes with silica's OH and of water with Al–CH₃, with zero-point terms added, r²SCAN+rVV10 was off by 0.27 eV on average (31% of their mean size), and too low in 2. On the same structures the error was 0.26 eV (30%) in HSE06-D3(BJ), 0.28 eV (33%) in rev-vdW-DF2, 0.48 eV (56%) in RPBE. Of 5 differences over 0.3 eV between those cases, r²SCAN+rVV10 had the right sign in 3, and was off by 0.45 eV (55%) on average. One reference was measured in supercritical CO₂, and one is our slope through two measured rates. No barrier of a metal precursor, or on a nitride, was checked. As a rough test of energies, one molecule's ligand exchanges in r²SCAN+rVV10 released this share of a whole cycle's measured heat, which includes the film's condensation: 72% for Al₂O₃. These checks, and any counts of repeated searches, are from calculations in our DFT code, another code. On our DFT code's structures for 81 cases, VASP's barriers and energies differed from that code's by a mean 0.016 eV in r²SCAN+rVV10 (1.4% of their mean size), by 0.009 eV or less in HSE06-D3(BJ) and RPBE (under 1%), and by 0.031 eV in rev-vdW-DF2 (3%). In the 38 quickest of 64 cases that were repeated whole, r²SCAN+rVV10's values differed by a median 0.013 eV (1%). But three of those searches ended with another path or site, and had values up to fourfold, or 1.5 eV, apart. RPBE has no dispersion term, so can put a state that dispersion binds, as it does a large adsorbed molecule, far too high. The methods' agreement is therefore also counted without it."}, {"for": ["Si(100)-(2×1), with one NH₂ and one H on each dimer, and every NH₂ on the same side of the row", "Si(100)-(2×1), with one OH and one H on each dimer, and every OH on the same side of the row", "α-cristobalite SiO₂(101) with 4.9 NH₂ per nm²"], "about": "Plane-wave PAW DFT on slabs in VASP 6.6.1, with no zero-point terms. A learned potential proposed the structures, r²SCAN+rVV10 converged them, and any other method is a single point on those. This sort of step missed our check against measurements. Against 4 measured apparent activation energies, of silanes with silica's OH and of water with Al–CH₃, with zero-point terms added, r²SCAN+rVV10 was off by 0.27 eV on average (31% of their mean size), and too low in 2. On the same structures the error was 0.26 eV (30%) in HSE06-D3(BJ), 0.28 eV (33%) in rev-vdW-DF2, 0.48 eV (56%) in RPBE. Of 5 differences over 0.3 eV between those cases, r²SCAN+rVV10 had the right sign in 3, and was off by 0.45 eV (55%) on average. One reference was measured in supercritical CO₂, and one is our slope through two measured rates. No barrier of a metal precursor, or on a nitride, was checked. As a rough test of energies, one molecule's ligand exchanges in r²SCAN+rVV10 released this share of a whole cycle's measured heat, which includes the film's condensation: 72% for Al₂O₃. These checks, and any counts of repeated searches, are from calculations in our DFT code, another code. On our DFT code's structures for 81 cases, VASP's barriers and energies differed from that code's by a mean 0.016 eV in r²SCAN+rVV10 (1.4% of their mean size), by 0.009 eV or less in HSE06-D3(BJ) and RPBE (under 1%), and by 0.031 eV in rev-vdW-DF2 (3%). In the 38 quickest of 64 cases that were repeated whole, r²SCAN+rVV10's values differed by a median 0.013 eV (1%). But three of those searches ended with another path or site, and had values up to fourfold, or 1.5 eV, apart. RPBE has no dispersion term, so can put a state that dispersion binds, as it does a large adsorbed molecule, far too high. The methods' agreement is therefore also counted without it. A value “on a cluster” is a hybrid's on the slab, corrected to the named method on a cluster that is cut from it, and so isn't independent of that hybrid's."}, {"for": ["Si(111), with one H on each top Si atom"], "about": "Plane-wave PAW DFT on slabs in VASP 6.6.1, with no zero-point terms. A learned potential proposed the structures, r²SCAN+rVV10 converged them, and any other method is a single point on those. This sort of step hasn't been checked against measurements. Where 17 of our saddles' energies from the gas were set against experiments, mostly for small molecules on silicon and metals, r²SCAN+rVV10 was off by 0.38 eV on average (70% of their mean size), and too low in 16. On the same structures the error was 0.30 eV (55%) in rev-vdW-DF2, 0.28 eV (51%) in RPBE. These checks, and any counts of repeated searches, are from calculations in our DFT code, another code. On our DFT code's structures for 81 cases, VASP's barriers and energies differed from that code's by a mean 0.016 eV in r²SCAN+rVV10 (1.4% of their mean size), by 0.009 eV or less in HSE06-D3(BJ) and RPBE (under 1%), and by 0.031 eV in rev-vdW-DF2 (3%). In the 38 quickest of 64 cases that were repeated whole, r²SCAN+rVV10's values differed by a median 0.013 eV (1%). But three of those searches ended with another path or site, and had values up to fourfold, or 1.5 eV, apart. RPBE has no dispersion term, so can put a state that dispersion binds, as it does a large adsorbed molecule, far too high. The methods' agreement is therefore also counted without it. A value “on a cluster” is a hybrid's on the slab, corrected to the named method on a cluster that is cut from it, and so isn't independent of that hybrid's."}], "members": [{"member": "AlN(10-10), with one NH₂ on each top Al and one H on each top N", "note": "Its own record lists a doubt. Its largest rise ends at a product far above its lowest.", "r²SCAN+rVV10": 0.28, "HSE06-D3(BJ)": 0.3, "rev-vdW-DF2": 0.24, "RPBE": 0.25}, {"member": "Si(100)-(2×1), with one NH₂ and one H on each dimer, and every NH₂ on the same side of the row", "r²SCAN+rVV10": 0.35, "CCSD(T) on a cluster": 0.48, "HSE06-D3(BJ)": 0.38, "rev-vdW-DF2": 0.31, "RPBE": 0.37, "ωB97M-V on a cluster": 0.49}, {"member": "Si(100)-(2×1), with one OH and one H on each dimer, and every OH on the same side of the row", "r²SCAN+rVV10": 0.98, "CCSD(T) on a cluster": 1.15, "HSE06-D3(BJ)": 1.04, "rev-vdW-DF2": 0.96, "RPBE": 0.8, "ωB97M-V on a cluster": 1.12}, {"member": "Si(111), with one H on each top Si atom", "r²SCAN+rVV10": 1.57, "CCSD(T) on a cluster": 1.85, "HSE06-D3(BJ)": 1.57, "rev-vdW-DF2": 1.46, "RPBE": 2.06, "ωB97M-V on a cluster": 1.87}, {"member": "amorphous InGaZnO₄ with 6.9 OH per nm²", "note": "Only a part of the step has a saddle."}, {"member": "chlorinated α-Al₂O₃(0001), with 5.1 terminal Cl and 5.1 bridging OH per nm²", "note": "Its own record lists a doubt.", "r²SCAN+rVV10": 1.88, "HSE06-D3(BJ)": 1.83, "rev-vdW-DF2": 1.78, "RPBE": 2.74}, {"member": "hydroxylated bixbyite In₂O₃(111), with 3.4 bridging OH per nm²", "note": "Its value was withheld."}, {"member": "hydroxylated monoclinic HfO₂(-111), with 2.3 terminal OH and 2.3 bridging OH per nm²", "note": "Its own record lists a doubt. Its largest rise ends at a product far above its lowest. Its saddle is very loose, or another motion's.", "r²SCAN+rVV10": 0.84, "HSE06-D3(BJ)": 0.86, "rev-vdW-DF2": 0.77, "RPBE": 0.54}, {"member": "hydroxylated monoclinic HfO₂(-111), with 2.3 terminal OH, 2.3 bridging OH and 2.3 H₂O per nm²", "note": "Its own record lists a doubt.", "r²SCAN+rVV10": 1.19, "HSE06-D3(BJ)": 1.24, "rev-vdW-DF2": 1.14, "RPBE": 0.86}, {"member": "hydroxylated monoclinic HfO₂(001), with 7.6 bridging OH per nm²", "note": "Its value was withheld."}, {"member": "hydroxylated monoclinic ZrO₂(-111), with 2.3 terminal OH, 2.3 bridging OH and 2.3 H₂O per nm²", "note": "Its own record lists a doubt. Its largest rise ends at a product far above its lowest.", "r²SCAN+rVV10": 0.58, "HSE06-D3(BJ)": 0.67, "rev-vdW-DF2": 0.51, "RPBE": 0.57}, {"member": "hydroxylated wurtzite ZnO(0001), with 5.6 bridging OH per nm²", "note": "Other bonds changed too, so its value isn't this step's."}, {"member": "hydroxylated α-Al₂O₃(0001), with 5.1 terminal OH and 5.1 bridging OH per nm²", "note": "Its own record lists a doubt. Its saddle is very loose, or another motion's.", "r²SCAN+rVV10": 0.65, "HSE06-D3(BJ)": 0.73, "rev-vdW-DF2": 0.63, "RPBE": 0.68}, {"member": "hydroxylated β-Ga₂O₃(010), with 5.8 terminal OH and 5.8 bridging OH per nm²", "note": "Its own record lists a doubt.", "r²SCAN+rVV10": 0.45, "HSE06-D3(BJ)": 0.55, "rev-vdW-DF2": 0.43, "RPBE": 0.52}, {"member": "α-cristobalite SiO₂(101) with 4.9 NH₂ per nm²", "r²SCAN+rVV10": 0.62, "CCSD(T) on a cluster": 0.81, "HSE06-D3(BJ)": 0.69, "rev-vdW-DF2": 0.63, "RPBE": 0.61, "ωB97M-V on a cluster": 0.75}], "agreement": {"margin": 0.03, "all methods but RPBE and CCSD(T) on a cluster and ωB97M-V on a cluster": {"on_each_member's_sign": {"agree": 11, "disagree": 0}, "on_each_pair's_order": {"agree": 53, "disagree": 0, "too_close_to_tell": 2}}, "all methods": {"on_each_member's_sign": {"agree": 11, "disagree": 0}, "on_each_pair's_order": {"agree": 49, "disagree": 2, "too_close_to_tell": 4}}, "HSE06-D3(BJ) against r²SCAN+rVV10": {"on_each_member's_sign": {"agree": 11, "disagree": 0}, "on_each_pair's_order": {"agree": 53, "disagree": 0, "too_close_to_tell": 2}, "mean_difference": 0.0427, "mean_absolute_difference_as_percent_of_the_mean_size": 6.1, "mean_absolute_difference_in_changes_between_members_as_percent_of_their_mean_size": 8.8}, "rev-vdW-DF2 against r²SCAN+rVV10": {"on_each_member's_sign": {"agree": 11, "disagree": 0}, "on_each_pair's_order": {"agree": 54, "disagree": 0, "too_close_to_tell": 1}, "mean_difference": -0.0482, "mean_absolute_difference_as_percent_of_the_mean_size": 5.9, "mean_absolute_difference_in_changes_between_members_as_percent_of_their_mean_size": 7.3}, "RPBE against r²SCAN+rVV10": {"on_each_member's_sign": {"agree": 11, "disagree": 0}, "on_each_pair's_order": {"agree": 50, "disagree": 2, "too_close_to_tell": 3}, "mean_difference": 0.0555, "mean_absolute_difference_as_percent_of_the_mean_size": 24.8, "mean_absolute_difference_in_changes_between_members_as_percent_of_their_mean_size": 62.1}, "CCSD(T) on a cluster against r²SCAN+rVV10": {"on_each_member's_sign": {"agree": 4, "disagree": 0}, "on_each_pair's_order": {"agree": 6, "disagree": 0}, "mean_difference": 0.193, "mean_absolute_difference_as_percent_of_the_mean_size": 21.9, "mean_absolute_difference_in_changes_between_members_as_percent_of_their_mean_size": 11.7}, "ωB97M-V on a cluster against r²SCAN+rVV10": {"on_each_member's_sign": {"agree": 4, "disagree": 0}, "on_each_pair's_order": {"agree": 6, "disagree": 0}, "mean_difference": 0.178, "mean_absolute_difference_as_percent_of_the_mean_size": 20.2, "mean_absolute_difference_in_changes_between_members_as_percent_of_their_mean_size": 12.7}}}, {"quantity": "the largest rise on the whole way from the reactants to the products, any desorption included, in eV", "methods_and_checks": [{"for": ["AlN(10-10), with one NH₂ on each top Al and one H on each top N", "amorphous InGaZnO₄ with 6.9 OH per nm²", "chlorinated α-Al₂O₃(0001), with 5.1 terminal Cl and 5.1 bridging OH per nm²", "hydroxylated bixbyite In₂O₃(111), with 3.4 bridging OH per nm²", "hydroxylated monoclinic HfO₂(-111), with 2.3 terminal OH and 2.3 bridging OH per nm²", "hydroxylated monoclinic HfO₂(-111), with 2.3 terminal OH, 2.3 bridging OH and 2.3 H₂O per nm²", "hydroxylated monoclinic HfO₂(001), with 7.6 bridging OH per nm²", "hydroxylated monoclinic ZrO₂(-111), with 2.3 terminal OH, 2.3 bridging OH and 2.3 H₂O per nm²", "hydroxylated wurtzite ZnO(0001), with 5.6 bridging OH per nm²", "hydroxylated α-Al₂O₃(0001), with 5.1 terminal OH and 5.1 bridging OH per nm²", "hydroxylated β-Ga₂O₃(010), with 5.8 terminal OH and 5.8 bridging OH per nm²"], "about": "Plane-wave PAW DFT on slabs in VASP 6.6.1, with no zero-point terms. A learned potential proposed the structures, r²SCAN+rVV10 converged them, and any other method is a single point on those. This sort of step missed our check against measurements. Against 4 measured apparent activation energies, of silanes with silica's OH and of water with Al–CH₃, with zero-point terms added, r²SCAN+rVV10 was off by 0.27 eV on average (31% of their mean size), and too low in 2. On the same structures the error was 0.26 eV (30%) in HSE06-D3(BJ), 0.28 eV (33%) in rev-vdW-DF2, 0.48 eV (56%) in RPBE. Of 5 differences over 0.3 eV between those cases, r²SCAN+rVV10 had the right sign in 3, and was off by 0.45 eV (55%) on average. One reference was measured in supercritical CO₂, and one is our slope through two measured rates. No barrier of a metal precursor, or on a nitride, was checked. As a rough test of energies, one molecule's ligand exchanges in r²SCAN+rVV10 released this share of a whole cycle's measured heat, which includes the film's condensation: 72% for Al₂O₃. These checks, and any counts of repeated searches, are from calculations in our DFT code, another code. On our DFT code's structures for 81 cases, VASP's barriers and energies differed from that code's by a mean 0.016 eV in r²SCAN+rVV10 (1.4% of their mean size), by 0.009 eV or less in HSE06-D3(BJ) and RPBE (under 1%), and by 0.031 eV in rev-vdW-DF2 (3%). In the 38 quickest of 64 cases that were repeated whole, r²SCAN+rVV10's values differed by a median 0.013 eV (1%). But three of those searches ended with another path or site, and had values up to fourfold, or 1.5 eV, apart. RPBE has no dispersion term, so can put a state that dispersion binds, as it does a large adsorbed molecule, far too high. The methods' agreement is therefore also counted without it."}, {"for": ["Si(100)-(2×1), with one NH₂ and one H on each dimer, and every NH₂ on the same side of the row", "Si(100)-(2×1), with one OH and one H on each dimer, and every OH on the same side of the row", "α-cristobalite SiO₂(101) with 4.9 NH₂ per nm²"], "about": "Plane-wave PAW DFT on slabs in VASP 6.6.1, with no zero-point terms. A learned potential proposed the structures, r²SCAN+rVV10 converged them, and any other method is a single point on those. This sort of step missed our check against measurements. Against 4 measured apparent activation energies, of silanes with silica's OH and of water with Al–CH₃, with zero-point terms added, r²SCAN+rVV10 was off by 0.27 eV on average (31% of their mean size), and too low in 2. On the same structures the error was 0.26 eV (30%) in HSE06-D3(BJ), 0.28 eV (33%) in rev-vdW-DF2, 0.48 eV (56%) in RPBE. Of 5 differences over 0.3 eV between those cases, r²SCAN+rVV10 had the right sign in 3, and was off by 0.45 eV (55%) on average. One reference was measured in supercritical CO₂, and one is our slope through two measured rates. No barrier of a metal precursor, or on a nitride, was checked. As a rough test of energies, one molecule's ligand exchanges in r²SCAN+rVV10 released this share of a whole cycle's measured heat, which includes the film's condensation: 72% for Al₂O₃. These checks, and any counts of repeated searches, are from calculations in our DFT code, another code. On our DFT code's structures for 81 cases, VASP's barriers and energies differed from that code's by a mean 0.016 eV in r²SCAN+rVV10 (1.4% of their mean size), by 0.009 eV or less in HSE06-D3(BJ) and RPBE (under 1%), and by 0.031 eV in rev-vdW-DF2 (3%). In the 38 quickest of 64 cases that were repeated whole, r²SCAN+rVV10's values differed by a median 0.013 eV (1%). But three of those searches ended with another path or site, and had values up to fourfold, or 1.5 eV, apart. RPBE has no dispersion term, so can put a state that dispersion binds, as it does a large adsorbed molecule, far too high. The methods' agreement is therefore also counted without it. A value “on a cluster” is a hybrid's on the slab, corrected to the named method on a cluster that is cut from it, and so isn't independent of that hybrid's."}, {"for": ["Si(111), with one H on each top Si atom"], "about": "Plane-wave PAW DFT on slabs in VASP 6.6.1, with no zero-point terms. A learned potential proposed the structures, r²SCAN+rVV10 converged them, and any other method is a single point on those. This sort of step hasn't been checked against measurements. Where 17 of our saddles' energies from the gas were set against experiments, mostly for small molecules on silicon and metals, r²SCAN+rVV10 was off by 0.38 eV on average (70% of their mean size), and too low in 16. On the same structures the error was 0.30 eV (55%) in rev-vdW-DF2, 0.28 eV (51%) in RPBE. These checks, and any counts of repeated searches, are from calculations in our DFT code, another code. On our DFT code's structures for 81 cases, VASP's barriers and energies differed from that code's by a mean 0.016 eV in r²SCAN+rVV10 (1.4% of their mean size), by 0.009 eV or less in HSE06-D3(BJ) and RPBE (under 1%), and by 0.031 eV in rev-vdW-DF2 (3%). In the 38 quickest of 64 cases that were repeated whole, r²SCAN+rVV10's values differed by a median 0.013 eV (1%). But three of those searches ended with another path or site, and had values up to fourfold, or 1.5 eV, apart. RPBE has no dispersion term, so can put a state that dispersion binds, as it does a large adsorbed molecule, far too high. The methods' agreement is therefore also counted without it. A value “on a cluster” is a hybrid's on the slab, corrected to the named method on a cluster that is cut from it, and so isn't independent of that hybrid's."}], "members": [{"member": "AlN(10-10), with one NH₂ on each top Al and one H on each top N", "note": "Its own record lists a doubt. Its largest rise ends at a product far above its lowest.", "r²SCAN+rVV10": 1.32, "HSE06-D3(BJ)": 1.36, "rev-vdW-DF2": 1.23, "RPBE": 0.47}, {"member": "Si(100)-(2×1), with one NH₂ and one H on each dimer, and every NH₂ on the same side of the row", "r²SCAN+rVV10": 0.92, "CCSD(T) on a cluster": 0.85, "HSE06-D3(BJ)": 0.94, "rev-vdW-DF2": 0.9, "RPBE": 0.37, "ωB97M-V on a cluster": 0.87}, {"member": "Si(100)-(2×1), with one OH and one H on each dimer, and every OH on the same side of the row", "r²SCAN+rVV10": 0.98, "CCSD(T) on a cluster": 1.15, "HSE06-D3(BJ)": 1.04, "rev-vdW-DF2": 0.96, "RPBE": 0.91, "ωB97M-V on a cluster": 1.12}, {"member": "Si(111), with one H on each top Si atom", "r²SCAN+rVV10": 1.57, "CCSD(T) on a cluster": 1.85, "HSE06-D3(BJ)": 1.57, "rev-vdW-DF2": 1.46, "RPBE": 2.17, "ωB97M-V on a cluster": 1.87}, {"member": "amorphous InGaZnO₄ with 6.9 OH per nm²", "note": "Its own record lists a doubt. It lies at whichever site of one amorphous patch its own search chose, so a difference from another member can be that of their sites.", "r²SCAN+rVV10": 1.39, "HSE06-D3(BJ)": 1.36, "rev-vdW-DF2": 1.19, "RPBE": 0.43}, {"member": "chlorinated α-Al₂O₃(0001), with 5.1 terminal Cl and 5.1 bridging OH per nm²", "note": "Its own record lists a doubt.", "r²SCAN+rVV10": 1.88, "HSE06-D3(BJ)": 1.83, "rev-vdW-DF2": 1.78, "RPBE": 2.85}, {"member": "hydroxylated bixbyite In₂O₃(111), with 3.4 bridging OH per nm²", "note": "Its value was withheld."}, {"member": "hydroxylated monoclinic HfO₂(-111), with 2.3 terminal OH and 2.3 bridging OH per nm²", "note": "Its own record lists a doubt. Its largest rise ends at a product far above its lowest.", "r²SCAN+rVV10": 1.21, "HSE06-D3(BJ)": 1.26, "rev-vdW-DF2": 1.08, "RPBE": 0.54}, {"member": "hydroxylated monoclinic HfO₂(-111), with 2.3 terminal OH, 2.3 bridging OH and 2.3 H₂O per nm²", "note": "Its own record lists a doubt.", "r²SCAN+rVV10": 1.19, "HSE06-D3(BJ)": 1.24, "rev-vdW-DF2": 1.14, "RPBE": 0.86}, {"member": "hydroxylated monoclinic HfO₂(001), with 7.6 bridging OH per nm²", "note": "Its value was withheld."}, {"member": "hydroxylated monoclinic ZrO₂(-111), with 2.3 terminal OH, 2.3 bridging OH and 2.3 H₂O per nm²", "note": "Its own record lists a doubt. Its largest rise ends at a product far above its lowest.", "r²SCAN+rVV10": 0.93, "HSE06-D3(BJ)": 0.91, "rev-vdW-DF2": 0.79, "RPBE": 0.57}, {"member": "hydroxylated wurtzite ZnO(0001), with 5.6 bridging OH per nm²", "note": "Other bonds changed too, so its value isn't this step's."}, {"member": "hydroxylated α-Al₂O₃(0001), with 5.1 terminal OH and 5.1 bridging OH per nm²", "note": "Its own record lists a doubt. Its saddle is very loose, or another motion's.", "r²SCAN+rVV10": 0.65, "HSE06-D3(BJ)": 0.73, "rev-vdW-DF2": 0.63, "RPBE": 0.68}, {"member": "hydroxylated β-Ga₂O₃(010), with 5.8 terminal OH and 5.8 bridging OH per nm²", "note": "Its own record lists a doubt.", "r²SCAN+rVV10": 0.81, "HSE06-D3(BJ)": 0.77, "rev-vdW-DF2": 0.66, "RPBE": 0.52}, {"member": "α-cristobalite SiO₂(101) with 4.9 NH₂ per nm²", "r²SCAN+rVV10": 1.01, "CCSD(T) on a cluster": 0.98, "HSE06-D3(BJ)": 1.06, "rev-vdW-DF2": 1.0, "RPBE": 0.61, "ωB97M-V on a cluster": 0.99}], "agreement": {"margin": 0.03, "all methods but RPBE and CCSD(T) on a cluster and ωB97M-V on a cluster": {"on_each_member's_sign": {"agree": 12, "disagree": 0}, "on_each_pair's_order": {"agree": 61, "disagree": 1, "too_close_to_tell": 4}}, "all methods": {"on_each_member's_sign": {"agree": 12, "disagree": 0}, "on_each_pair's_order": {"agree": 37, "disagree": 26, "too_close_to_tell": 3}}, "HSE06-D3(BJ) against r²SCAN+rVV10": {"on_each_member's_sign": {"agree": 12, "disagree": 0}, "on_each_pair's_order": {"agree": 62, "disagree": 0, "too_close_to_tell": 4}, "mean_difference": 0.0175, "mean_absolute_difference_as_percent_of_the_mean_size": 3.5, "mean_absolute_difference_in_changes_between_members_as_percent_of_their_mean_size": 12.9}, "rev-vdW-DF2 against r²SCAN+rVV10": {"on_each_member's_sign": {"agree": 12, "disagree": 0}, "on_each_pair's_order": {"agree": 61, "disagree": 1, "too_close_to_tell": 4}, "mean_difference": -0.0867, "mean_absolute_difference_as_percent_of_the_mean_size": 7.5, "mean_absolute_difference_in_changes_between_members_as_percent_of_their_mean_size": 18.3}, "RPBE against r²SCAN+rVV10": {"on_each_member's_sign": {"agree": 12, "disagree": 0}, "on_each_pair's_order": {"agree": 37, "disagree": 24, "too_close_to_tell": 5}, "mean_difference": -0.24, "mean_absolute_difference_as_percent_of_the_mean_size": 43.9, "mean_absolute_difference_in_changes_between_members_as_percent_of_their_mean_size": 158.4}, "CCSD(T) on a cluster against r²SCAN+rVV10": {"on_each_member's_sign": {"agree": 4, "disagree": 0}, "on_each_pair's_order": {"agree": 5, "disagree": 0, "too_close_to_tell": 1}, "mean_difference": 0.0875, "mean_absolute_difference_as_percent_of_the_mean_size": 12.3, "mean_absolute_difference_in_changes_between_members_as_percent_of_their_mean_size": 63.1}, "ωB97M-V on a cluster against r²SCAN+rVV10": {"on_each_member's_sign": {"agree": 4, "disagree": 0}, "on_each_pair's_order": {"agree": 5, "disagree": 0, "too_close_to_tell": 1}, "mean_difference": 0.0925, "mean_absolute_difference_as_percent_of_the_mean_size": 11.4, "mean_absolute_difference_in_changes_between_members_as_percent_of_their_mean_size": 61.1}}}, {"quantity": "the saddle's energy from the gas, in eV", "methods_and_checks": [{"for": ["AlN(10-10), with one NH₂ on each top Al and one H on each top N", "amorphous InGaZnO₄ with 6.9 OH per nm²", "chlorinated α-Al₂O₃(0001), with 5.1 terminal Cl and 5.1 bridging OH per nm²", "hydroxylated bixbyite In₂O₃(111), with 3.4 bridging OH per nm²", "hydroxylated monoclinic HfO₂(-111), with 2.3 terminal OH and 2.3 bridging OH per nm²", "hydroxylated monoclinic HfO₂(-111), with 2.3 terminal OH, 2.3 bridging OH and 2.3 H₂O per nm²", "hydroxylated monoclinic HfO₂(001), with 7.6 bridging OH per nm²", "hydroxylated monoclinic ZrO₂(-111), with 2.3 terminal OH, 2.3 bridging OH and 2.3 H₂O per nm²", "hydroxylated wurtzite ZnO(0001), with 5.6 bridging OH per nm²", "hydroxylated α-Al₂O₃(0001), with 5.1 terminal OH and 5.1 bridging OH per nm²", "hydroxylated β-Ga₂O₃(010), with 5.8 terminal OH and 5.8 bridging OH per nm²"], "about": "Plane-wave PAW DFT on slabs in VASP 6.6.1, with no zero-point terms. A learned potential proposed the structures, r²SCAN+rVV10 converged them, and any other method is a single point on those. This sort of step missed our check against measurements. Against 4 measured apparent activation energies, of silanes with silica's OH and of water with Al–CH₃, with zero-point terms added, r²SCAN+rVV10 was off by 0.27 eV on average (31% of their mean size), and too low in 2. On the same structures the error was 0.26 eV (30%) in HSE06-D3(BJ), 0.28 eV (33%) in rev-vdW-DF2, 0.48 eV (56%) in RPBE. Of 5 differences over 0.3 eV between those cases, r²SCAN+rVV10 had the right sign in 3, and was off by 0.45 eV (55%) on average. One reference was measured in supercritical CO₂, and one is our slope through two measured rates. No barrier of a metal precursor, or on a nitride, was checked. As a rough test of energies, one molecule's ligand exchanges in r²SCAN+rVV10 released this share of a whole cycle's measured heat, which includes the film's condensation: 72% for Al₂O₃. These checks, and any counts of repeated searches, are from calculations in our DFT code, another code. On our DFT code's structures for 81 cases, VASP's barriers and energies differed from that code's by a mean 0.016 eV in r²SCAN+rVV10 (1.4% of their mean size), by 0.009 eV or less in HSE06-D3(BJ) and RPBE (under 1%), and by 0.031 eV in rev-vdW-DF2 (3%). In the 38 quickest of 64 cases that were repeated whole, r²SCAN+rVV10's values differed by a median 0.013 eV (1%). But three of those searches ended with another path or site, and had values up to fourfold, or 1.5 eV, apart. RPBE has no dispersion term, so can put a state that dispersion binds, as it does a large adsorbed molecule, far too high. The methods' agreement is therefore also counted without it."}, {"for": ["Si(100)-(2×1), with one NH₂ and one H on each dimer, and every NH₂ on the same side of the row", "Si(100)-(2×1), with one OH and one H on each dimer, and every OH on the same side of the row", "α-cristobalite SiO₂(101) with 4.9 NH₂ per nm²"], "about": "Plane-wave PAW DFT on slabs in VASP 6.6.1, with no zero-point terms. A learned potential proposed the structures, r²SCAN+rVV10 converged them, and any other method is a single point on those. This sort of step missed our check against measurements. Against 4 measured apparent activation energies, of silanes with silica's OH and of water with Al–CH₃, with zero-point terms added, r²SCAN+rVV10 was off by 0.27 eV on average (31% of their mean size), and too low in 2. On the same structures the error was 0.26 eV (30%) in HSE06-D3(BJ), 0.28 eV (33%) in rev-vdW-DF2, 0.48 eV (56%) in RPBE. Of 5 differences over 0.3 eV between those cases, r²SCAN+rVV10 had the right sign in 3, and was off by 0.45 eV (55%) on average. One reference was measured in supercritical CO₂, and one is our slope through two measured rates. No barrier of a metal precursor, or on a nitride, was checked. As a rough test of energies, one molecule's ligand exchanges in r²SCAN+rVV10 released this share of a whole cycle's measured heat, which includes the film's condensation: 72% for Al₂O₃. These checks, and any counts of repeated searches, are from calculations in our DFT code, another code. On our DFT code's structures for 81 cases, VASP's barriers and energies differed from that code's by a mean 0.016 eV in r²SCAN+rVV10 (1.4% of their mean size), by 0.009 eV or less in HSE06-D3(BJ) and RPBE (under 1%), and by 0.031 eV in rev-vdW-DF2 (3%). In the 38 quickest of 64 cases that were repeated whole, r²SCAN+rVV10's values differed by a median 0.013 eV (1%). But three of those searches ended with another path or site, and had values up to fourfold, or 1.5 eV, apart. RPBE has no dispersion term, so can put a state that dispersion binds, as it does a large adsorbed molecule, far too high. The methods' agreement is therefore also counted without it. A value “on a cluster” is a hybrid's on the slab, corrected to the named method on a cluster that is cut from it, and so isn't independent of that hybrid's."}, {"for": ["Si(111), with one H on each top Si atom"], "about": "Plane-wave PAW DFT on slabs in VASP 6.6.1, with no zero-point terms. A learned potential proposed the structures, r²SCAN+rVV10 converged them, and any other method is a single point on those. This sort of step hasn't been checked against measurements. Where 17 of our saddles' energies from the gas were set against experiments, mostly for small molecules on silicon and metals, r²SCAN+rVV10 was off by 0.38 eV on average (70% of their mean size), and too low in 16. On the same structures the error was 0.30 eV (55%) in rev-vdW-DF2, 0.28 eV (51%) in RPBE. These checks, and any counts of repeated searches, are from calculations in our DFT code, another code. On our DFT code's structures for 81 cases, VASP's barriers and energies differed from that code's by a mean 0.016 eV in r²SCAN+rVV10 (1.4% of their mean size), by 0.009 eV or less in HSE06-D3(BJ) and RPBE (under 1%), and by 0.031 eV in rev-vdW-DF2 (3%). In the 38 quickest of 64 cases that were repeated whole, r²SCAN+rVV10's values differed by a median 0.013 eV (1%). But three of those searches ended with another path or site, and had values up to fourfold, or 1.5 eV, apart. RPBE has no dispersion term, so can put a state that dispersion binds, as it does a large adsorbed molecule, far too high. The methods' agreement is therefore also counted without it. A value “on a cluster” is a hybrid's on the slab, corrected to the named method on a cluster that is cut from it, and so isn't independent of that hybrid's."}], "members": [{"member": "AlN(10-10), with one NH₂ on each top Al and one H on each top N", "note": "Its own record lists a doubt. Its largest rise ends at a product far above its lowest.", "r²SCAN+rVV10": -1.45, "HSE06-D3(BJ)": -1.59, "rev-vdW-DF2": -1.36, "RPBE": -0.13}, {"member": "Si(100)-(2×1), with one NH₂ and one H on each dimer, and every NH₂ on the same side of the row", "r²SCAN+rVV10": -1.13, "CCSD(T) on a cluster": -1.1, "HSE06-D3(BJ)": -1.24, "rev-vdW-DF2": -1.17, "RPBE": 0.22, "ωB97M-V on a cluster": -1.12}, {"member": "Si(100)-(2×1), with one OH and one H on each dimer, and every OH on the same side of the row", "r²SCAN+rVV10": -0.07, "CCSD(T) on a cluster": 0.05, "HSE06-D3(BJ)": -0.08, "rev-vdW-DF2": -0.09, "RPBE": 0.91, "ωB97M-V on a cluster": -0.03}, {"member": "Si(111), with one H on each top Si atom", "r²SCAN+rVV10": 1.33, "CCSD(T) on a cluster": 1.54, "HSE06-D3(BJ)": 1.23, "rev-vdW-DF2": 1.19, "RPBE": 2.17, "ωB97M-V on a cluster": 1.56}, {"member": "amorphous InGaZnO₄ with 6.9 OH per nm²", "note": "Only a part of the step has a saddle."}, {"member": "chlorinated α-Al₂O₃(0001), with 5.1 terminal Cl and 5.1 bridging OH per nm²", "note": "Its own record lists a doubt.", "r²SCAN+rVV10": 1.65, "HSE06-D3(BJ)": 1.56, "rev-vdW-DF2": 1.57, "RPBE": 2.85}, {"member": "hydroxylated bixbyite In₂O₃(111), with 3.4 bridging OH per nm²", "note": "Its value was withheld."}, {"member": "hydroxylated monoclinic HfO₂(-111), with 2.3 terminal OH and 2.3 bridging OH per nm²", "note": "Its own record lists a doubt. Its largest rise ends at a product far above its lowest. Its saddle is very loose, or another motion's.", "r²SCAN+rVV10": -1.53, "HSE06-D3(BJ)": -1.63, "rev-vdW-DF2": -1.34, "RPBE": -0.3}, {"member": "hydroxylated monoclinic HfO₂(-111), with 2.3 terminal OH, 2.3 bridging OH and 2.3 H₂O per nm²", "note": "Its own record lists a doubt.", "r²SCAN+rVV10": -1.02, "HSE06-D3(BJ)": -1.09, "rev-vdW-DF2": -0.83, "RPBE": 0.14}, {"member": "hydroxylated monoclinic HfO₂(001), with 7.6 bridging OH per nm²", "note": "Its value was withheld."}, {"member": "hydroxylated monoclinic ZrO₂(-111), with 2.3 terminal OH, 2.3 bridging OH and 2.3 H₂O per nm²", "note": "Its own record lists a doubt. Its largest rise ends at a product far above its lowest. Its saddle is very loose, or another motion's.", "r²SCAN+rVV10": -1.29, "HSE06-D3(BJ)": -1.31, "rev-vdW-DF2": -1.11, "RPBE": 0.05}, {"member": "hydroxylated wurtzite ZnO(0001), with 5.6 bridging OH per nm²", "note": "Its own record lists a doubt. Its barrier is out of a deeper well, in which a ligand has passed to the surface. Its saddle is very loose, or another motion's.", "r²SCAN+rVV10": -1.99, "HSE06-D3(BJ)": -2.04, "rev-vdW-DF2": -1.75, "RPBE": -0.8}, {"member": "hydroxylated α-Al₂O₃(0001), with 5.1 terminal OH and 5.1 bridging OH per nm²", "note": "Its own record lists a doubt. Its saddle is very loose, or another motion's.", "r²SCAN+rVV10": -0.7, "HSE06-D3(BJ)": -0.71, "rev-vdW-DF2": -0.58, "RPBE": 0.57}, {"member": "hydroxylated β-Ga₂O₃(010), with 5.8 terminal OH and 5.8 bridging OH per nm²", "note": "Its own record lists a doubt.", "r²SCAN+rVV10": -1.17, "HSE06-D3(BJ)": -1.13, "rev-vdW-DF2": -0.97, "RPBE": 0.28}, {"member": "α-cristobalite SiO₂(101) with 4.9 NH₂ per nm²", "r²SCAN+rVV10": -0.98, "CCSD(T) on a cluster": -0.86, "HSE06-D3(BJ)": -1.03, "rev-vdW-DF2": -0.9, "RPBE": -0.09, "ωB97M-V on a cluster": -0.93}], "agreement": {"margin": 0.03, "all methods but RPBE and CCSD(T) on a cluster and ωB97M-V on a cluster": {"on_each_member's_sign": {"agree": 12, "disagree": 0}, "on_each_pair's_order": {"agree": 62, "disagree": 3, "too_close_to_tell": 1}}, "all methods": {"on_each_member's_sign": {"agree": 6, "disagree": 6}, "on_each_pair's_order": {"agree": 57, "disagree": 8, "too_close_to_tell": 1}}, "HSE06-D3(BJ) against r²SCAN+rVV10": {"on_each_member's_sign": {"agree": 12, "disagree": 0}, "on_each_pair's_order": {"agree": 65, "disagree": 1}, "mean_difference": -0.0592, "mean_absolute_difference_as_percent_of_the_mean_size": 5.5, "mean_absolute_difference_in_changes_between_members_as_percent_of_their_mean_size": 5.1}, "rev-vdW-DF2 against r²SCAN+rVV10": {"on_each_member's_sign": {"agree": 12, "disagree": 0}, "on_each_pair's_order": {"agree": 62, "disagree": 3, "too_close_to_tell": 1}, "mean_difference": 0.0842, "mean_absolute_difference_as_percent_of_the_mean_size": 11.0, "mean_absolute_difference_in_changes_between_members_as_percent_of_their_mean_size": 12.3}, "RPBE against r²SCAN+rVV10": {"on_each_member's_sign": {"agree": 6, "disagree": 6}, "on_each_pair's_order": {"agree": 59, "disagree": 7}, "mean_difference": 1.19, "mean_absolute_difference_as_percent_of_the_mean_size": 99.4, "mean_absolute_difference_in_changes_between_members_as_percent_of_their_mean_size": 18.3}, "CCSD(T) on a cluster against r²SCAN+rVV10": {"on_each_member's_sign": {"agree": 3, "disagree": 1}, "on_each_pair's_order": {"agree": 6, "disagree": 0}, "mean_difference": 0.12, "mean_absolute_difference_as_percent_of_the_mean_size": 13.7, "mean_absolute_difference_in_changes_between_members_as_percent_of_their_mean_size": 6.5}, "ωB97M-V on a cluster against r²SCAN+rVV10": {"on_each_member's_sign": {"agree": 3, "disagree": 0, "too_close_to_tell": 1}, "on_each_pair's_order": {"agree": 6, "disagree": 0}, "mean_difference": 0.0825, "mean_absolute_difference_as_percent_of_the_mean_size": 9.4, "mean_absolute_difference_in_changes_between_members_as_percent_of_their_mean_size": 8.1}}}, {"quantity": "the adsorption energy, in eV", "methods_and_checks": [{"for": ["AlN(10-10), with one NH₂ on each top Al and one H on each top N", "amorphous InGaZnO₄ with 6.9 OH per nm²", "chlorinated α-Al₂O₃(0001), with 5.1 terminal Cl and 5.1 bridging OH per nm²", "hydroxylated bixbyite In₂O₃(111), with 3.4 bridging OH per nm²", "hydroxylated monoclinic HfO₂(-111), with 2.3 terminal OH and 2.3 bridging OH per nm²", "hydroxylated monoclinic HfO₂(-111), with 2.3 terminal OH, 2.3 bridging OH and 2.3 H₂O per nm²", "hydroxylated monoclinic HfO₂(001), with 7.6 bridging OH per nm²", "hydroxylated monoclinic ZrO₂(-111), with 2.3 terminal OH, 2.3 bridging OH and 2.3 H₂O per nm²", "hydroxylated wurtzite ZnO(0001), with 5.6 bridging OH per nm²", "hydroxylated α-Al₂O₃(0001), with 5.1 terminal OH and 5.1 bridging OH per nm²", "hydroxylated β-Ga₂O₃(010), with 5.8 terminal OH and 5.8 bridging OH per nm²"], "about": "Plane-wave PAW DFT on slabs in VASP 6.6.1, with no zero-point terms. A learned potential proposed the structures, r²SCAN+rVV10 converged them, and any other method is a single point on those. This sort of step missed our check against measurements. Against 4 measured apparent activation energies, of silanes with silica's OH and of water with Al–CH₃, with zero-point terms added, r²SCAN+rVV10 was off by 0.27 eV on average (31% of their mean size), and too low in 2. On the same structures the error was 0.26 eV (30%) in HSE06-D3(BJ), 0.28 eV (33%) in rev-vdW-DF2, 0.48 eV (56%) in RPBE. Of 5 differences over 0.3 eV between those cases, r²SCAN+rVV10 had the right sign in 3, and was off by 0.45 eV (55%) on average. One reference was measured in supercritical CO₂, and one is our slope through two measured rates. No barrier of a metal precursor, or on a nitride, was checked. As a rough test of energies, one molecule's ligand exchanges in r²SCAN+rVV10 released this share of a whole cycle's measured heat, which includes the film's condensation: 72% for Al₂O₃. These checks, and any counts of repeated searches, are from calculations in our DFT code, another code. On our DFT code's structures for 81 cases, VASP's barriers and energies differed from that code's by a mean 0.016 eV in r²SCAN+rVV10 (1.4% of their mean size), by 0.009 eV or less in HSE06-D3(BJ) and RPBE (under 1%), and by 0.031 eV in rev-vdW-DF2 (3%). In the 38 quickest of 64 cases that were repeated whole, r²SCAN+rVV10's values differed by a median 0.013 eV (1%). But three of those searches ended with another path or site, and had values up to fourfold, or 1.5 eV, apart. RPBE has no dispersion term, so can put a state that dispersion binds, as it does a large adsorbed molecule, far too high. The methods' agreement is therefore also counted without it."}, {"for": ["Si(100)-(2×1), with one NH₂ and one H on each dimer, and every NH₂ on the same side of the row", "Si(100)-(2×1), with one OH and one H on each dimer, and every OH on the same side of the row", "α-cristobalite SiO₂(101) with 4.9 NH₂ per nm²"], "about": "Plane-wave PAW DFT on slabs in VASP 6.6.1, with no zero-point terms. A learned potential proposed the structures, r²SCAN+rVV10 converged them, and any other method is a single point on those. This sort of step missed our check against measurements. Against 4 measured apparent activation energies, of silanes with silica's OH and of water with Al–CH₃, with zero-point terms added, r²SCAN+rVV10 was off by 0.27 eV on average (31% of their mean size), and too low in 2. On the same structures the error was 0.26 eV (30%) in HSE06-D3(BJ), 0.28 eV (33%) in rev-vdW-DF2, 0.48 eV (56%) in RPBE. Of 5 differences over 0.3 eV between those cases, r²SCAN+rVV10 had the right sign in 3, and was off by 0.45 eV (55%) on average. One reference was measured in supercritical CO₂, and one is our slope through two measured rates. No barrier of a metal precursor, or on a nitride, was checked. As a rough test of energies, one molecule's ligand exchanges in r²SCAN+rVV10 released this share of a whole cycle's measured heat, which includes the film's condensation: 72% for Al₂O₃. These checks, and any counts of repeated searches, are from calculations in our DFT code, another code. On our DFT code's structures for 81 cases, VASP's barriers and energies differed from that code's by a mean 0.016 eV in r²SCAN+rVV10 (1.4% of their mean size), by 0.009 eV or less in HSE06-D3(BJ) and RPBE (under 1%), and by 0.031 eV in rev-vdW-DF2 (3%). In the 38 quickest of 64 cases that were repeated whole, r²SCAN+rVV10's values differed by a median 0.013 eV (1%). But three of those searches ended with another path or site, and had values up to fourfold, or 1.5 eV, apart. RPBE has no dispersion term, so can put a state that dispersion binds, as it does a large adsorbed molecule, far too high. The methods' agreement is therefore also counted without it. A value “on a cluster” is a hybrid's on the slab, corrected to the named method on a cluster that is cut from it, and so isn't independent of that hybrid's."}, {"for": ["Si(111), with one H on each top Si atom"], "about": "Plane-wave PAW DFT on slabs in VASP 6.6.1, with no zero-point terms. A learned potential proposed the structures, r²SCAN+rVV10 converged them, and any other method is a single point on those. This sort of step hasn't been checked against measurements. Where 17 of our saddles' energies from the gas were set against experiments, mostly for small molecules on silicon and metals, r²SCAN+rVV10 was off by 0.38 eV on average (70% of their mean size), and too low in 16. On the same structures the error was 0.30 eV (55%) in rev-vdW-DF2, 0.28 eV (51%) in RPBE. These checks, and any counts of repeated searches, are from calculations in our DFT code, another code. On our DFT code's structures for 81 cases, VASP's barriers and energies differed from that code's by a mean 0.016 eV in r²SCAN+rVV10 (1.4% of their mean size), by 0.009 eV or less in HSE06-D3(BJ) and RPBE (under 1%), and by 0.031 eV in rev-vdW-DF2 (3%). In the 38 quickest of 64 cases that were repeated whole, r²SCAN+rVV10's values differed by a median 0.013 eV (1%). But three of those searches ended with another path or site, and had values up to fourfold, or 1.5 eV, apart. RPBE has no dispersion term, so can put a state that dispersion binds, as it does a large adsorbed molecule, far too high. The methods' agreement is therefore also counted without it. A value “on a cluster” is a hybrid's on the slab, corrected to the named method on a cluster that is cut from it, and so isn't independent of that hybrid's."}], "members": [{"member": "AlN(10-10), with one NH₂ on each top Al and one H on each top N", "note": "Its own record lists a doubt. Its largest rise ends at a product far above its lowest.", "r²SCAN+rVV10": -1.73, "HSE06-D3(BJ)": -1.88, "rev-vdW-DF2": -1.6, "RPBE": -0.38}, {"member": "Si(100)-(2×1), with one NH₂ and one H on each dimer, and every NH₂ on the same side of the row", "r²SCAN+rVV10": -1.48, "CCSD(T) on a cluster": -1.59, "HSE06-D3(BJ)": -1.63, "rev-vdW-DF2": -1.48, "RPBE": -0.15, "ωB97M-V on a cluster": -1.61}, {"member": "Si(100)-(2×1), with one OH and one H on each dimer, and every OH on the same side of the row", "r²SCAN+rVV10": -1.05, "CCSD(T) on a cluster": -1.1, "HSE06-D3(BJ)": -1.12, "rev-vdW-DF2": -1.05, "RPBE": 0.11, "ωB97M-V on a cluster": -1.15}, {"member": "Si(111), with one H on each top Si atom", "r²SCAN+rVV10": -0.24, "CCSD(T) on a cluster": -0.31, "HSE06-D3(BJ)": -0.34, "rev-vdW-DF2": -0.27, "RPBE": 0.11, "ωB97M-V on a cluster": -0.31}, {"member": "amorphous InGaZnO₄ with 6.9 OH per nm²", "note": "Its own record lists a doubt. In its adsorbed state a bond of the surface's own has already changed. It lies at whichever site of one amorphous patch its own search chose, so a difference from another member can be that of their sites.", "r²SCAN+rVV10": -2.42, "HSE06-D3(BJ)": -2.44, "rev-vdW-DF2": -2.09, "RPBE": -0.56}, {"member": "chlorinated α-Al₂O₃(0001), with 5.1 terminal Cl and 5.1 bridging OH per nm²", "note": "Its own record lists a doubt.", "r²SCAN+rVV10": -0.22, "HSE06-D3(BJ)": -0.27, "rev-vdW-DF2": -0.21, "RPBE": 0.11}, {"member": "hydroxylated bixbyite In₂O₃(111), with 3.4 bridging OH per nm²", "note": "Its own record lists a doubt.", "r²SCAN+rVV10": -2.45, "HSE06-D3(BJ)": -2.58, "rev-vdW-DF2": -2.14, "RPBE": -0.95}, {"member": "hydroxylated monoclinic HfO₂(-111), with 2.3 terminal OH and 2.3 bridging OH per nm²", "note": "Its own record lists a doubt. In its adsorbed state a bond of the surface's own has already changed. Its largest rise ends at a product far above its lowest.", "r²SCAN+rVV10": -2.37, "HSE06-D3(BJ)": -2.48, "rev-vdW-DF2": -2.11, "RPBE": -0.84}, {"member": "hydroxylated monoclinic HfO₂(-111), with 2.3 terminal OH, 2.3 bridging OH and 2.3 H₂O per nm²", "note": "Its own record lists a doubt. In its adsorbed state a bond of the surface's own has already changed.", "r²SCAN+rVV10": -2.21, "HSE06-D3(BJ)": -2.32, "rev-vdW-DF2": -1.97, "RPBE": -0.72}, {"member": "hydroxylated monoclinic HfO₂(001), with 7.6 bridging OH per nm²", "note": "Its own record lists a doubt.", "r²SCAN+rVV10": -2.04, "HSE06-D3(BJ)": -2.18, "rev-vdW-DF2": -1.81, "RPBE": -0.54}, {"member": "hydroxylated monoclinic ZrO₂(-111), with 2.3 terminal OH, 2.3 bridging OH and 2.3 H₂O per nm²", "note": "Its own record lists a doubt. Its largest rise ends at a product far above its lowest.", "r²SCAN+rVV10": -1.86, "HSE06-D3(BJ)": -1.96, "rev-vdW-DF2": -1.62, "RPBE": -0.41}, {"member": "hydroxylated wurtzite ZnO(0001), with 5.6 bridging OH per nm²", "note": "Its own record lists a doubt. In its adsorbed state a bond of the surface's own has already changed. Its barrier is out of a deeper well, in which a ligand has passed to the surface.", "r²SCAN+rVV10": -2.82, "HSE06-D3(BJ)": -2.95, "rev-vdW-DF2": -2.53, "RPBE": -1.45}, {"member": "hydroxylated α-Al₂O₃(0001), with 5.1 terminal OH and 5.1 bridging OH per nm²", "note": "Its own record lists a doubt.", "r²SCAN+rVV10": -1.35, "HSE06-D3(BJ)": -1.43, "rev-vdW-DF2": -1.2, "RPBE": -0.1}, {"member": "hydroxylated β-Ga₂O₃(010), with 5.8 terminal OH and 5.8 bridging OH per nm²", "note": "Its own record lists a doubt. In its adsorbed state a bond of the surface's own has already changed.", "r²SCAN+rVV10": -1.62, "HSE06-D3(BJ)": -1.68, "rev-vdW-DF2": -1.4, "RPBE": -0.24}, {"member": "α-cristobalite SiO₂(101) with 4.9 NH₂ per nm²", "r²SCAN+rVV10": -1.6, "CCSD(T) on a cluster": -1.67, "HSE06-D3(BJ)": -1.72, "rev-vdW-DF2": -1.54, "RPBE": -0.69, "ωB97M-V on a cluster": -1.67}], "agreement": {"margin": 0.03, "all methods but RPBE and CCSD(T) on a cluster and ωB97M-V on a cluster": {"on_each_member's_sign": {"agree": 15, "disagree": 0}, "on_each_pair's_order": {"agree": 98, "disagree": 2, "too_close_to_tell": 5}}, "all methods": {"on_each_member's_sign": {"agree": 12, "disagree": 3}, "on_each_pair's_order": {"agree": 89, "disagree": 7, "too_close_to_tell": 9}}, "HSE06-D3(BJ) against r²SCAN+rVV10": {"on_each_member's_sign": {"agree": 15, "disagree": 0}, "on_each_pair's_order": {"agree": 101, "disagree": 1, "too_close_to_tell": 3}, "mean_difference": -0.101, "mean_absolute_difference_as_percent_of_the_mean_size": 6.0, "mean_absolute_difference_in_changes_between_members_as_percent_of_their_mean_size": 5.1}, "rev-vdW-DF2 against r²SCAN+rVV10": {"on_each_member's_sign": {"agree": 15, "disagree": 0}, "on_each_pair's_order": {"agree": 98, "disagree": 1, "too_close_to_tell": 6}, "mean_difference": 0.163, "mean_absolute_difference_as_percent_of_the_mean_size": 9.8, "mean_absolute_difference_in_changes_between_members_as_percent_of_their_mean_size": 16.8}, "RPBE against r²SCAN+rVV10": {"on_each_member's_sign": {"agree": 12, "disagree": 3}, "on_each_pair's_order": {"agree": 91, "disagree": 6, "too_close_to_tell": 8}, "mean_difference": 1.25, "mean_absolute_difference_as_percent_of_the_mean_size": 73.7, "mean_absolute_difference_in_changes_between_members_as_percent_of_their_mean_size": 50.5}, "CCSD(T) on a cluster against r²SCAN+rVV10": {"on_each_member's_sign": {"agree": 4, "disagree": 0}, "on_each_pair's_order": {"agree": 6, "disagree": 0}, "mean_difference": -0.075, "mean_absolute_difference_as_percent_of_the_mean_size": 6.9, "mean_absolute_difference_in_changes_between_members_as_percent_of_their_mean_size": 4.0}, "ωB97M-V on a cluster against r²SCAN+rVV10": {"on_each_member's_sign": {"agree": 4, "disagree": 0}, "on_each_pair's_order": {"agree": 6, "disagree": 0}, "mean_difference": -0.0925, "mean_absolute_difference_as_percent_of_the_mean_size": 8.5, "mean_absolute_difference_in_changes_between_members_as_percent_of_their_mean_size": 4.7}}}, {"quantity": "the reaction energy, in eV", "methods_and_checks": [{"for": ["AlN(10-10), with one NH₂ on each top Al and one H on each top N", "amorphous InGaZnO₄ with 6.9 OH per nm²", "chlorinated α-Al₂O₃(0001), with 5.1 terminal Cl and 5.1 bridging OH per nm²", "hydroxylated bixbyite In₂O₃(111), with 3.4 bridging OH per nm²", "hydroxylated monoclinic HfO₂(-111), with 2.3 terminal OH and 2.3 bridging OH per nm²", "hydroxylated monoclinic HfO₂(-111), with 2.3 terminal OH, 2.3 bridging OH and 2.3 H₂O per nm²", "hydroxylated monoclinic HfO₂(001), with 7.6 bridging OH per nm²", "hydroxylated monoclinic ZrO₂(-111), with 2.3 terminal OH, 2.3 bridging OH and 2.3 H₂O per nm²", "hydroxylated wurtzite ZnO(0001), with 5.6 bridging OH per nm²", "hydroxylated α-Al₂O₃(0001), with 5.1 terminal OH and 5.1 bridging OH per nm²", "hydroxylated β-Ga₂O₃(010), with 5.8 terminal OH and 5.8 bridging OH per nm²"], "about": "Plane-wave PAW DFT on slabs in VASP 6.6.1, with no zero-point terms. A learned potential proposed the structures, r²SCAN+rVV10 converged them, and any other method is a single point on those. This sort of step missed our check against measurements. Against 4 measured apparent activation energies, of silanes with silica's OH and of water with Al–CH₃, with zero-point terms added, r²SCAN+rVV10 was off by 0.27 eV on average (31% of their mean size), and too low in 2. On the same structures the error was 0.26 eV (30%) in HSE06-D3(BJ), 0.28 eV (33%) in rev-vdW-DF2, 0.48 eV (56%) in RPBE. Of 5 differences over 0.3 eV between those cases, r²SCAN+rVV10 had the right sign in 3, and was off by 0.45 eV (55%) on average. One reference was measured in supercritical CO₂, and one is our slope through two measured rates. No barrier of a metal precursor, or on a nitride, was checked. As a rough test of energies, one molecule's ligand exchanges in r²SCAN+rVV10 released this share of a whole cycle's measured heat, which includes the film's condensation: 72% for Al₂O₃. These checks, and any counts of repeated searches, are from calculations in our DFT code, another code. On our DFT code's structures for 81 cases, VASP's barriers and energies differed from that code's by a mean 0.016 eV in r²SCAN+rVV10 (1.4% of their mean size), by 0.009 eV or less in HSE06-D3(BJ) and RPBE (under 1%), and by 0.031 eV in rev-vdW-DF2 (3%). In the 38 quickest of 64 cases that were repeated whole, r²SCAN+rVV10's values differed by a median 0.013 eV (1%). But three of those searches ended with another path or site, and had values up to fourfold, or 1.5 eV, apart. RPBE has no dispersion term, so can put a state that dispersion binds, as it does a large adsorbed molecule, far too high. The methods' agreement is therefore also counted without it."}, {"for": ["Si(100)-(2×1), with one NH₂ and one H on each dimer, and every NH₂ on the same side of the row", "Si(100)-(2×1), with one OH and one H on each dimer, and every OH on the same side of the row", "α-cristobalite SiO₂(101) with 4.9 NH₂ per nm²"], "about": "Plane-wave PAW DFT on slabs in VASP 6.6.1, with no zero-point terms. A learned potential proposed the structures, r²SCAN+rVV10 converged them, and any other method is a single point on those. This sort of step missed our check against measurements. Against 4 measured apparent activation energies, of silanes with silica's OH and of water with Al–CH₃, with zero-point terms added, r²SCAN+rVV10 was off by 0.27 eV on average (31% of their mean size), and too low in 2. On the same structures the error was 0.26 eV (30%) in HSE06-D3(BJ), 0.28 eV (33%) in rev-vdW-DF2, 0.48 eV (56%) in RPBE. Of 5 differences over 0.3 eV between those cases, r²SCAN+rVV10 had the right sign in 3, and was off by 0.45 eV (55%) on average. One reference was measured in supercritical CO₂, and one is our slope through two measured rates. No barrier of a metal precursor, or on a nitride, was checked. As a rough test of energies, one molecule's ligand exchanges in r²SCAN+rVV10 released this share of a whole cycle's measured heat, which includes the film's condensation: 72% for Al₂O₃. These checks, and any counts of repeated searches, are from calculations in our DFT code, another code. On our DFT code's structures for 81 cases, VASP's barriers and energies differed from that code's by a mean 0.016 eV in r²SCAN+rVV10 (1.4% of their mean size), by 0.009 eV or less in HSE06-D3(BJ) and RPBE (under 1%), and by 0.031 eV in rev-vdW-DF2 (3%). In the 38 quickest of 64 cases that were repeated whole, r²SCAN+rVV10's values differed by a median 0.013 eV (1%). But three of those searches ended with another path or site, and had values up to fourfold, or 1.5 eV, apart. RPBE has no dispersion term, so can put a state that dispersion binds, as it does a large adsorbed molecule, far too high. The methods' agreement is therefore also counted without it. A value “on a cluster” is a hybrid's on the slab, corrected to the named method on a cluster that is cut from it, and so isn't independent of that hybrid's."}, {"for": ["Si(111), with one H on each top Si atom"], "about": "Plane-wave PAW DFT on slabs in VASP 6.6.1, with no zero-point terms. A learned potential proposed the structures, r²SCAN+rVV10 converged them, and any other method is a single point on those. This sort of step hasn't been checked against measurements. Where 17 of our saddles' energies from the gas were set against experiments, mostly for small molecules on silicon and metals, r²SCAN+rVV10 was off by 0.38 eV on average (70% of their mean size), and too low in 16. On the same structures the error was 0.30 eV (55%) in rev-vdW-DF2, 0.28 eV (51%) in RPBE. These checks, and any counts of repeated searches, are from calculations in our DFT code, another code. On our DFT code's structures for 81 cases, VASP's barriers and energies differed from that code's by a mean 0.016 eV in r²SCAN+rVV10 (1.4% of their mean size), by 0.009 eV or less in HSE06-D3(BJ) and RPBE (under 1%), and by 0.031 eV in rev-vdW-DF2 (3%). In the 38 quickest of 64 cases that were repeated whole, r²SCAN+rVV10's values differed by a median 0.013 eV (1%). But three of those searches ended with another path or site, and had values up to fourfold, or 1.5 eV, apart. RPBE has no dispersion term, so can put a state that dispersion binds, as it does a large adsorbed molecule, far too high. The methods' agreement is therefore also counted without it. A value “on a cluster” is a hybrid's on the slab, corrected to the named method on a cluster that is cut from it, and so isn't independent of that hybrid's."}], "members": [{"member": "AlN(10-10), with one NH₂ on each top Al and one H on each top N", "note": "Its own record lists a doubt. Its largest rise ends at a product far above its lowest.", "r²SCAN+rVV10": -1.14, "HSE06-D3(BJ)": -1.35, "rev-vdW-DF2": -1.13, "RPBE": -0.05}, {"member": "Si(100)-(2×1), with one NH₂ and one H on each dimer, and every NH₂ on the same side of the row", "r²SCAN+rVV10": -0.61, "CCSD(T) on a cluster": -0.74, "HSE06-D3(BJ)": -0.7, "rev-vdW-DF2": -0.63, "RPBE": -0.01, "ωB97M-V on a cluster": -0.74}, {"member": "Si(100)-(2×1), with one OH and one H on each dimer, and every OH on the same side of the row", "r²SCAN+rVV10": -0.69, "CCSD(T) on a cluster": -0.79, "HSE06-D3(BJ)": -0.73, "rev-vdW-DF2": -0.68, "RPBE": -0.31, "ωB97M-V on a cluster": -0.78}, {"member": "Si(111), with one H on each top Si atom", "r²SCAN+rVV10": 0.62, "CCSD(T) on a cluster": 0.52, "HSE06-D3(BJ)": 0.47, "rev-vdW-DF2": 0.55, "RPBE": 0.94, "ωB97M-V on a cluster": 0.57}, {"member": "amorphous InGaZnO₄ with 6.9 OH per nm²", "note": "Its own record lists a doubt. It lies at whichever site of one amorphous patch its own search chose, so a difference from another member can be that of their sites.", "r²SCAN+rVV10": -1.28, "HSE06-D3(BJ)": -1.35, "rev-vdW-DF2": -1.17, "RPBE": -0.64}, {"member": "chlorinated α-Al₂O₃(0001), with 5.1 terminal Cl and 5.1 bridging OH per nm²", "note": "Its own record lists a doubt.", "r²SCAN+rVV10": 0.94, "HSE06-D3(BJ)": 0.85, "rev-vdW-DF2": 0.9, "RPBE": 1.94}, {"member": "hydroxylated bixbyite In₂O₃(111), with 3.4 bridging OH per nm²", "note": "Its own record lists a doubt.", "r²SCAN+rVV10": -1.5, "HSE06-D3(BJ)": -1.74, "rev-vdW-DF2": -1.37, "RPBE": -0.72}, {"member": "hydroxylated monoclinic HfO₂(-111), with 2.3 terminal OH and 2.3 bridging OH per nm²", "note": "Its own record lists a doubt. Its largest rise ends at a product far above its lowest.", "r²SCAN+rVV10": -2.22, "HSE06-D3(BJ)": -2.4, "rev-vdW-DF2": -1.96, "RPBE": -1.02}, {"member": "hydroxylated monoclinic HfO₂(-111), with 2.3 terminal OH, 2.3 bridging OH and 2.3 H₂O per nm²", "note": "Its own record lists a doubt.", "r²SCAN+rVV10": -1.68, "HSE06-D3(BJ)": -1.84, "rev-vdW-DF2": -1.5, "RPBE": -0.58}, {"member": "hydroxylated monoclinic HfO₂(001), with 7.6 bridging OH per nm²", "note": "Its own record lists a doubt.", "r²SCAN+rVV10": -1.62, "HSE06-D3(BJ)": -1.77, "rev-vdW-DF2": -1.51, "RPBE": -0.79}, {"member": "hydroxylated monoclinic ZrO₂(-111), with 2.3 terminal OH, 2.3 bridging OH and 2.3 H₂O per nm²", "note": "Its own record lists a doubt. Its largest rise ends at a product far above its lowest.", "r²SCAN+rVV10": -1.67, "HSE06-D3(BJ)": -1.85, "rev-vdW-DF2": -1.51, "RPBE": -0.58}, {"member": "hydroxylated wurtzite ZnO(0001), with 5.6 bridging OH per nm²", "note": "Its own record lists a doubt. Its barrier is out of a deeper well, in which a ligand has passed to the surface.", "r²SCAN+rVV10": -1.47, "HSE06-D3(BJ)": -1.57, "rev-vdW-DF2": -1.34, "RPBE": -0.9}, {"member": "hydroxylated α-Al₂O₃(0001), with 5.1 terminal OH and 5.1 bridging OH per nm²", "note": "Its own record lists a doubt.", "r²SCAN+rVV10": -1.03, "HSE06-D3(BJ)": -1.08, "rev-vdW-DF2": -0.95, "RPBE": -0.49}, {"member": "hydroxylated β-Ga₂O₃(010), with 5.8 terminal OH and 5.8 bridging OH per nm²", "note": "Its own record lists a doubt.", "r²SCAN+rVV10": -1.22, "HSE06-D3(BJ)": -1.29, "rev-vdW-DF2": -1.12, "RPBE": -0.51}, {"member": "α-cristobalite SiO₂(101) with 4.9 NH₂ per nm²", "r²SCAN+rVV10": -0.67, "HSE06-D3(BJ)": -0.73, "rev-vdW-DF2": -0.64, "RPBE": -0.29}], "agreement": {"margin": 0.03, "all methods but RPBE and CCSD(T) on a cluster and ωB97M-V on a cluster": {"on_each_member's_sign": {"agree": 15, "disagree": 0}, "on_each_pair's_order": {"agree": 95, "disagree": 1, "too_close_to_tell": 9}}, "all methods": {"on_each_member's_sign": {"agree": 14, "disagree": 0, "too_close_to_tell": 1}, "on_each_pair's_order": {"agree": 84, "disagree": 14, "too_close_to_tell": 7}}, "HSE06-D3(BJ) against r²SCAN+rVV10": {"on_each_member's_sign": {"agree": 15, "disagree": 0}, "on_each_pair's_order": {"agree": 97, "disagree": 1, "too_close_to_tell": 7}, "mean_difference": -0.123, "mean_absolute_difference_as_percent_of_the_mean_size": 10.0, "mean_absolute_difference_in_changes_between_members_as_percent_of_their_mean_size": 7.9}, "rev-vdW-DF2 against r²SCAN+rVV10": {"on_each_member's_sign": {"agree": 15, "disagree": 0}, "on_each_pair's_order": {"agree": 98, "disagree": 0, "too_close_to_tell": 7}, "mean_difference": 0.0787, "mean_absolute_difference_as_percent_of_the_mean_size": 7.8, "mean_absolute_difference_in_changes_between_members_as_percent_of_their_mean_size": 11.5}, "RPBE against r²SCAN+rVV10": {"on_each_member's_sign": {"agree": 14, "disagree": 0, "too_close_to_tell": 1}, "on_each_pair's_order": {"agree": 89, "disagree": 12, "too_close_to_tell": 4}, "mean_difference": 0.749, "mean_absolute_difference_as_percent_of_the_mean_size": 61.2, "mean_absolute_difference_in_changes_between_members_as_percent_of_their_mean_size": 37.4}, "CCSD(T) on a cluster against r²SCAN+rVV10": {"on_each_member's_sign": {"agree": 3, "disagree": 0}, "on_each_pair's_order": {"agree": 3, "disagree": 0}, "mean_difference": -0.11, "mean_absolute_difference_as_percent_of_the_mean_size": 17.2, "mean_absolute_difference_in_changes_between_members_as_percent_of_their_mean_size": 2.3}, "ωB97M-V on a cluster against r²SCAN+rVV10": {"on_each_member's_sign": {"agree": 3, "disagree": 0}, "on_each_pair's_order": {"agree": 3, "disagree": 0}, "mean_difference": -0.09, "mean_absolute_difference_as_percent_of_the_mean_size": 14.1, "mean_absolute_difference_in_changes_between_members_as_percent_of_their_mean_size": 6.1}}}]}